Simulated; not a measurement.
{"formula": "Cu2GeF8", "space_group": "C2/m", "property": "refractive index and optical absorption", "method": {"name": "r²SCAN+rVV10 by independent particles, moved to HSE06's gap, without excitons, local fields, phonons or spin–orbit coupling", "program": "dft", "known_error": "We have no test on magnets, and in our tests on 54 other crystals with direct gaps over 1.2 eV, it missed the refractive index measured below the gap by 3% on average."}, "notes": ["The onsets share the error of HSE06's gap. In our tests on 44 magnetic insulators of 3d metals, HSE06 missed the measured gap, mostly an edge of absorption, by 0.7 eV on average, and was usually too wide.", "The remaining notes are on the crystal's structure and ground state.", "Without a U, the gap in r²SCAN+rVV10 of a compound with moments on an open d shell can be several times too narrow.", "r²SCAN+rVV10 can choose the wrong magnetic order, or give one to a crystal that really has none."], "caution": "Some of these results are doubtful; see the notes after them.", "structure": {"cell": {"a": 7.805, "b": 7.155, "c": 4.712, "beta": 103.18}, "sites": [["Cu", "4i", 0.3207, 0, 0.5244], ["Ge", "2a", 0, 0, 0], ["F", "4i", 0.1646, 0, 0.783], ["F", "4i", 0.4468, 0, 0.2369], ["F", "8j", 0.1261, 0.1707, 0.2403]], "relaxed_in": "r²SCAN+rVV10", "starting_structure": "a calculated one from the Alexandria database"}, "values": {"refractive_index_at_long_wavelengths": 1.5, "electronic_permittivity": 2.24, "refractive_index_at_589_nm": 1.51, "refractive_index_at_589_nm_by_polarisation": {"along b": 1.46, "at 33° from c": 1.52, "at 20° from a": 1.55}, "birefringence_at_long_wavelengths": 0.087, "birefringence_at_589_nm": 0.093, "abbe_number": 68, "onset_of_direct_absorption_at_1_per_μm_eV": 5.1, "onset_above_band_gap_eV": 0.09, "onset_of_direct_absorption_at_10_per_μm_eV": 5.89, "direct_absorption_at_589_nm_per_μm": 0, "efficiency_of_an_ideal_solar_cell_0.5_μm_thick_by_direct_absorption_percent": 0.0}, "ground_state": {"method": "r²SCAN+rVV10", "program": "dft", "energy_above_hull_meV_per_atom": 84, "magnetic_order": "antiferromagnetic"}, "notes_on_the_results": {"notes": ["Every transition is moved up by 3.27 eV, which makes the least direct gap 5.10 eV, as in HSE06. The band gap in HSE06 is 5.00 eV, and without phonons nothing is absorbed between the two.", "The transition across r²SCAN+rVV10's least direct gap is forbidden or nearly so: its Kane energy 2|p|²/m is under 0.01 eV. No transition at that point up to 3.0 eV higher has a mean Kane energy of 1 eV.", "Some polarisation reaches 1 per μm at 5.10 eV, and at 5.26 eV all of them do, a spread of 0.16 eV. The first polarisation lies nearly perpendicular to the bc plane and the last at 23° from c, 70° apart.", "Up to 12 eV, the mean ε₂, smoothed by 0.1 eV, has peaks of 0.30 at 5.3 eV, 0.51 at 6.0 eV, 1.8 at 7.7 eV and 1.2 at 9.1 eV.", "The shift exceeds the gap that it corrects, so the strength of the absorption near the edge is uncertain. Where that absorption is strong, the index is uncertain too, even at long wavelengths. In a magnet one shift for all transitions is crude, and those within an ion's own shell, which colour many such crystals, are missing. Local fields would lower the index and the absorption most for light polarised perpendicular to its layers. In our tests on four layered semiconductors, that index less the one within the layers was 0.2 to 0.6 too high, so a large birefringence may be half the real one, and a small one many times too small or of the wrong sign."]}, "run_times": {"this_property": ["HSE06 single point with band energies (22 atoms, 30 k-points, bands at 5 k-points, spin-polarised): 52 s on 16 vCPUs (AMD EPYC).", "r²SCAN+rVV10 single point with independent-particle optics (22 atoms, 162 k-points, 167 bands, k·p interpolation between the k-points, spin-polarised): 71 s on 16 vCPUs (AMD EPYC).", "r²SCAN+rVV10 single point with independent-particle optics (22 atoms, 162 k-points, 1 k-point for the optics, 31 empty bands, spin-polarised): 48 s on 16 vCPUs (AMD EPYC).", "Together these used 46 vCPU-minutes."]}}